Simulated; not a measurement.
{"formula": "ZnAl2O4", "space_group": "Fd-3m", "property": "the electronic and static permittivities, Born charges and optical vibrations at Γ", "method": {"name": "the dielectric response, starting from the crystal as relaxed in BLYP", "program": "our DFT code", "run_in": "BLYP", "as_run": ["Our DFT code calculated the response to a field and the vibrations at Γ by perturbation theory in BLYP, for the relaxed crystal."], "by_quantity": ["birefringence: BLYP, of the electrons alone, at long wavelengths; in size", "refractive index: BLYP, of the electrons alone, at long wavelengths"], "in_general": "Perturbation theory gives the electronic permittivity and, except in most magnets, the Born charges. Where it can't take the ground state's functional, another stands in. Harmonic vibrations give the ions' part. Against measurements, r²SCAN's electronic permittivity was typically 5% off (HSE06's 2%), at worst 31% high or 66% low, and the top frequency 3%. Across 120 crystals, r²SCAN's static permittivity was typically 4% off below 20, and 21% above. Our DFT code gives the electrons' response and force constants. A repeat uses VASP. Our own scripts take slopes where runs give only forces or Berry phases, impose symmetry and sum rules, find the modes, and apply Gonze and Lee's formulas."}, "notes": ["Our DFT code calculated the response to a field and the vibrations at Γ by perturbation theory in BLYP, for the relaxed crystal."], "structure": {"origin_choice": 2, "cell": {"a": 8.23}, "sites": [["Zn", "8a", 0.125, 0.125, 0.125], ["Al", "16d", 0.5, 0.5, 0.5], ["O", "32e", 0.2647, 0.2647, 0.2647]], "relaxed_in": "BLYP", "starting_structure": "a measured one from the Crystallography Open Database"}, "values": {"electronic_permittivity": 3.42, "static_permittivity": 9.8, "refractive_index": 1.848, "birefringence": 0, "lowest_optical_vibration_at_Γ_in_cm⁻¹": 184, "highest_vibration_at_Γ_without_the_longitudinal_shift_in_cm⁻¹": 730, "highest_vibration_at_Γ_with_the_longitudinal_shift_in_cm⁻¹": 778}, "notes_on_the_results": {"notes": ["Electronic permittivity ε∞, with the ions held: 3.42. Well below the gap and above the vibrations, the mean gives a refractive index of 1.848.", "Born charges in e, as means over directions: Zn +2.12, Al +2.95, O −2.01 (principal values −2.29, −1.87 and −1.87).", "Static permittivity, with the ions free and the cell held: 9.83. Of the 6.41 that the ions add to the mean, 4.36 comes from the vibration at 435 cm⁻¹ (kinetic energy 60% Al and 37% O), 0.97 from that at 209 cm⁻¹ (57% Zn, 22% Al and 21% O) and 0.67 from that at 606 cm⁻¹ (51% O and 49% Al). The polar vibrations' mean frequency, weighted by what each adds and taken over inverse squares, is 363 cm⁻¹.", "Optical vibrations at Γ, without the longitudinal shift, in cm⁻¹: 184 (×3), 209* (×3), 246 (×3), 328 (×3), 364 (×2), 392 (×2), 423 (×3), 435* (×3), 462 (×3), 515* (×3), 570 (×2), 606* (×3), 618 (×3), 632, 720, 730. Those marked * are infrared-active. The lowest one's kinetic energy is 95% Zn, and the highest one's 100% O. With the field that a long polar wave brings, the highest frequency in any direction is 778 cm⁻¹, and that vibration's kinetic energy is 55% O and 43% Al."]}, "run_times": {"this_calculation": ["Our DFT code, BLYP DFPT Γ-point phonons, permittivity and Born charges with their ground state (14 atoms, 4×4×4 k-mesh, 4×4×4 k-mesh for the field's response in a reduced basis): 1.7 min on 4 vCPUs (AMD EPYC)."]}}